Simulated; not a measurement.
{"formula": "SrCa", "space_group": "Pmma", "property": "Bader charges", "method": {"name": "r²SCAN, with Bader's analysis of the density", "program": "our DFT code", "known_error": "In our tests on over 100 crystals, our DFT code's and VASP's mean charges of an element differed by 0.01 e in the median, and by about 0.3 e at most, in perchlorates, where our DFT code's match a calculation with all the electrons."}, "notes": ["A Bader charge is not an oxidation state: in a salt it's usually smaller, and in an alloy it also counts how the atoms share the space.", "Our own script averages the atoms' charges, and gives any maximum of the density on a bond between two like atoms of a non-metal or metalloid to those atoms."], "caution": "Some of these results are doubtful; see the notes after them.", "values": {"mean_charges_e": null}, "structure": {"cell": {"a": 6.711, "b": 4.132, "c": 7.144}, "sites": [["Sr", "2e", 0.25, 0, 0.1717], ["Ca", "2f", 0.25, 0.5, 0.6633]], "relaxed_in": "r²SCAN", "starting_structure": "a calculated one from the Alexandria database"}, "ground_state": {"method": "r²SCAN", "program": "our DFT code", "energy_above_hull_meV_per_atom": 0, "magnetic_order": "ferrimagnetic", "kind_of_order_is_decided_in_this_method": false}, "notes_on_the_results": {"notes": ["A run for this analysis departs from the ground state's: the energy differs by over 25 meV per atom. So one of the two isn't converged, or they are in different states. For that reason its figures, which follow, don't count as the crystal's values.", "Bader charges, in e, as each element's mean: Sr +0.76 and Ca −0.76.", "The atoms' regions have mean volumes, in Å³, of: Sr 36.1 and Ca 63.0.", "The remaining notes are on the crystal's structure and ground state.", "The magnetic order is undecided, since a rougher run with opposed spins, which are slight within the atomic spheres, ended near or below parallel spins and wasn't followed up. DFT often gives a metal weak moments that the real one lacks, so this one's may not be real."]}, "run_times": {"this_property": ["Our DFT code, r²SCAN single point with Bader charges, 2 runs (4 atoms, 1,078 k-points, spin-polarised): 32 to 60 s each on 16 vCPUs."]}}